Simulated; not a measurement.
{"formula": "YFe5", "space_group": "P6/mmm", "property": "surface energy and work function", "of": {"face": "(1 0 -1 1)", "terminations": ["Fe, with Fe at 0.49 Å and Fe at 0.98 Å beneath it as cut", "YFe2, with Fe at 0.98 Å beneath it as cut"]}, "method": {"name": "r²SCAN on a slab", "program": "dft", "known_error": "In our r²SCAN tests on four faces of Fe and Ni, work functions were 0.25 to 1.0 eV too low, and Fe's mean surface energy matched measurement; other magnets' are untested."}, "notes": ["The slab was started in the crystal's magnetic order, and no other was tried at the face.", "The surface stress is rough: in our test on one face of a metal, it went from 0.8 to 1.9 N/m with the mesh and the thickness.", "The moments are sizes, for each element's outermost atoms, however deep those lie. Each is within a sphere whose radius is about 0.4 of its atom's shortest bond, so a change in that bond at the face changes the value by that alone.", "The cut breaks 29.6 Fe–Fe (2.46 to 2.96 Å) and 29.6 Y–Fe (2.96 to 3.23 Å) bonds per nm², for the two new faces together.", "The slab's two sides differ, so its energy and stress are their means, and any pair of numbers is in the order of the terminations.", "The slab is bare and stoichiometric. A learned potential (PET-OMat) chose its cut and starting positions, from which r²SCAN relaxed it, with its middle held. A reconstruction may have been missed, and no other thickness was tried.", "The remaining notes are on the crystal's structure and ground state.", "r²SCAN puts the magnetic metals Cr, Fe and Co too low in energy beside many of their compounds, so one that has been made can seem unstable, most of all where that element is among its competing phases.", "r²SCAN can give a metal moments that are too large, or that the real one lacks, and can choose the wrong order."], "values": {"mean_surface_energy_J_per_m2": 2.04, "work_function_eV": [3.71, 3.41], "mean_tensile_surface_stress_averaged_over_directions_N_per_m": 1.3, "outer_atoms_move_out_from_slab_middle_A": [{"Fe": -0.1}, {"Y": -0.17, "Fe": -0.11}], "moment_within_spheres_of_topmost_atoms_μB": [{"Fe": 2.99, "Y": 0.35}, {"Fe": 2.93, "Y": 0.34}], "their_moment_within_spheres_in_the_crystal_μB": [{"Fe": 2.69, "Y": 0.37}, {"Fe": 2.77, "Y": 0.37}]}, "structure": {"cell": {"a": 5.132, "c": 3.929}, "sites": [["Y", "1a", 0, 0, 0], ["Fe", "2c", "1/3", "2/3", 0], ["Fe", "3g", 0.5, 0, 0.5]], "relaxed_in": "r²SCAN", "starting_structure": "a calculated one from the Materials Project", "slab": {"atoms": 24, "thickness_A": 11.8, "surface_cell": {"a": 5.13, "b": 6.46, "gamma": 66.6}}}, "ground_state": {"method": "r²SCAN", "program": "dft", "energy_above_hull_meV_per_atom": 21, "magnetic_order": "ferromagnetic"}, "notes_on_the_results": {"notes": ["Another cut of this face gives 2.03 J/m², as the mean of its two sides.", "Another cut of this face gives 2.05 J/m²."]}, "run_times": {"this_property": ["The learned potential PET-OMat, first guess at the structure, which DFT may not use (6 atoms): 11 s on 4 vCPUs (Intel Xeon).", "The learned potential PET-OMat, screening and relaxations of candidate slabs, 3 runs (at most 96 atoms): from 38 s (1 face) to 2.3 min (12 faces) on 16 vCPUs (Intel Xeon), summing to 3.6 min.", "r²SCAN relaxation in a fixed cell, 5 runs (spin-polarised, cell with vacuum): from 29 s (18 atoms, 64 k-points, 4 steps) to 6.3 min (48 atoms, 24 k-points, 6 steps) on 16 vCPUs (AMD EPYC), summing to 12 min.", "r²SCAN single point, 7 runs (spin-polarised): from 23 s (6 atoms, 2,783 k-points) to 6.5 min (48 atoms, 54 k-points, cell with vacuum) on 16 vCPUs (AMD EPYC), summing to 17 min.", "r²SCAN single point, 2 runs (6 atoms, spin-polarised): 17 s (2,057 k-points) and 76 s (2,310 k-points) on 4 vCPUs (AMD EPYC).", "Together these used 8.9 vCPU-hours.", "These runs were for 5 cuts of its faces together."]}}